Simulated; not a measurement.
{"formula": "Mg2Ag3Ga4", "space_group": "C2/m", "property": "optical response and colour of a metal", "method": {"name": "r²SCAN", "program": "dft", "known_error": "In our tests on 21 metals, its reflectance near 633 nm missed the measured one by 4 percentage points in the median, but by 19 to 28 in copper, TiN and AuAl₂, and in an earlier test by 38 in VN."}, "notes": ["The spectrum is that of independent particles, without local fields or spin–orbit coupling. The free electrons' damping isn't calculated, but taken as 0.1 eV. The transitions between bands are smeared by 0.1 eV, and their lifetimes, which would smooth peaks and dips, are left out.", "A reflectance is a flat surface's at normal incidence, and the colour is that of its mirror reflection in daylight. They and ε are means over polarisations. The film is free-standing and has that mean ε, and the sunlight is AM1.5G. The sphere is far smaller than the wavelength, and a value for a range is a mean over photon energy.", "r²SCAN puts the filled d bands of Ag too high, so any transitions from them begin too low, in a true metal by some tenths of an eV.", "The lowest plasmon is taken as the first energy at which ε₁ rises through zero with an ε₂ under 2, or under 5 if that zero is sharp. The strongest peak of energy loss can lie far higher. Over 8 eV ε₁ often grazes zero, so the plasmon can be many eV wide, and another zero could have counted. Its energy hasn't been tested against measurement."], "values": {"unscreened_plasma_energy_of_free_electrons_eV": 6.72, "least_unscreened_plasma_energy_over_polarisations_eV": 5.77, "polarisation_of_plasmon_and_onset": "in the direction in which the crystal conducts best", "lowest_plasmon_eV": 12.62, "interband_onset_eV": null, "reflectance_percent": {"450 nm": 76, "550 nm": 75, "633 nm": 78, "650 nm": 78}, "permittivity_at_633_nm": {"ε1": -25, "ε2": 21}, "interband_ε2": {"0.5 eV": 142, "0.75 eV": 83, "1 eV": 58, "1.25 eV": 41, "1.5 eV": 33, "2 eV": 19, "3 eV": 11, "5 eV": 2.7}, "plasmonic_quality_−ε1/ε2_at_633_nm": 1.2, "colour_CIELAB": {"L*": 90, "a*": 2, "b*": 0, "C*": 2}, "sunlight_absorbed_by_an_opaque_piece_percent": 20, "daylight_through_a_10_nm_film_percent": 18, "width_of_hyperbolic_range_eV": 0.0, "absorption_of_a_small_sphere_in_water_um2_per_um3": {"400 to 700 nm": 8.7, "700 to 1350 nm": 2.3}, "mean_interband_ε2_from_800_to_2500_nm": 64}, "structure": {"cell": {"a": 9.368, "b": 4.11, "c": 8.706, "beta": 110.61}, "sites": [["Mg", "4i", 0.3301, 0, 0.7775], ["Ag", "2a", 0, 0, 0], ["Ag", "4i", 0.3347, 0, 0.443], ["Ga", "4i", 0.0059, 0, 0.3362], ["Ga", "4i", 0.339, 0, 0.1171]], "relaxed_in": "r²SCAN", "starting_structure": "a calculated one from the Alexandria database"}, "ground_state": {"method": "r²SCAN", "program": "dft", "energy_above_hull_meV_per_atom": 68, "magnetic_order": "none"}, "notes_on_the_results": {"notes": ["The free electrons' plasma energy is 6.72 eV (7.6 along b, 6.7 at 43° from c and 5.8 at 22° from a). The plasmon is given for light polarised in the direction in which the crystal conducts best. With the transitions between bands, the lowest plasmon lies at 12.62 eV, where that polarisation's ε₁ rises through zero and ε₂, with the free electrons' part, is 0.82.", "For light polarised in the direction in which the crystal conducts best, the ε₂ of the transitions between bands is already over 1 at 0.3 eV, the lowest energy that is looked at, so no onset is given. A clear window, in which it stays under 1 just above the plasmon, is looked for only where the plasmon lies under 5 eV.", "At 633 nm, by axis, ε is −37 + 20i at 41° from c, −27 + 20i along b and −12 + 22i at 21° from a. Depending on the polarisation, the reflectance runs from 68 to 86%, a contrast of 18 points.", "The absorption of a small sphere of it in water has no strong, clear peak between 0.5 and 5 eV, but rises to 178 μm² per μm³ by 5 eV. The sphere's plasmon needs ε₁ near −3.5 and a small ε₂."]}, "run_times": {"this_property": ["r²SCAN single point with independent-particle optics (9 atoms, 480 k-points, 240-point k-mesh for the optics, 113 bands, k·p interpolation between the k-points): 43 s on 16 vCPUs (AMD EPYC)."]}}